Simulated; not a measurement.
{"formula": "B", "space_group": "Pnnm", "property": "surface energy and band edges", "of": {"face": "(0 0 1)", "termination": "B, with B at 0.57 Å and 3 B at 1.44 Å beneath it as cut"}, "method": {"name": "r²SCAN on a slab, with HSE06 for the band edges that are marked so", "program": "dft", "known_error": "In our tests on ten faces, ionisation energies were on average 0.4 eV off in HSE06 and 0.8 in r²SCAN, and up to 1.1 and 1.7 too low (MgO), and seven faces' affinities 0.3 and 0.4 eV off on average, and up to 0.9 and 1.2; the surface energy is untested."}, "notes": ["The band edges are the crystal's own, and leave out the face's states in the gap.", "The cut breaks 28.4 B–B (1.82 to 2.07 Å) bonds per nm², for the two new faces together.", "The slab is bare and stoichiometric. A learned potential (PET-OMat) chose its cut and starting positions, from which r²SCAN relaxed it, with its middle held. A reconstruction may have been missed.", "The remaining notes are on the crystal's structure and ground state.", "A real form can lie above another if it is made at high pressure or temperature. DFT can also misrank two forms, as r²SCAN puts rutile above anatase, and hcp Co above bcc.", "The gap in r²SCAN is typically 20 to 30% too narrow, by our tests."], "caution": "The crystal's structure or ground state is in some doubt; see the notes after the results.", "values": {"surface_energy_J_per_m2": 2.69, "ionisation_energy_eV": 4.93, "electron_affinity_eV": 3.31, "ionisation_energy_hse06_eV": 5.17, "electron_affinity_hse06_eV": 2.95, "gap_at_face_eV": 0.81, "empty_surface_states_below_conduction_bottom_eV": 0.81, "tensile_surface_stress_averaged_over_directions_N_per_m": -2.2, "outer_atoms_move_out_from_slab_middle_A": {"B": -0.23}}, "structure": {"cell": {"a": 5.032, "b": 5.6, "c": 6.935}, "sites": [["B", "4g", 0.1479, 0.2292, 0], ["B", "4g", 0.3302, 0.9807, 0], ["B", "4g", 0.3357, 0.4924, 0], ["B", "8h", 0.1531, 0.4072, 0.2081], ["B", "8h", 0.1606, 0.7192, 0.1253]], "relaxed_in": "r²SCAN", "starting_structure": "a calculated one from the Materials Project", "slab": {"atoms": 84, "thickness_A": 20.8, "surface_cell": {"a": 5.03, "b": 5.6, "gamma": 90.0}}}, "ground_state": {"method": "r²SCAN", "program": "dft", "energy_above_hull_meV_per_atom": 29, "magnetic_order": "none"}, "notes_on_the_results": {"notes": ["The remaining notes are on the crystal's structure and ground state.", "Another structure of this formula, a measured one (COD 9017847) in space group R-3m, lies 29 meV per atom below the crystal."]}, "run_times": {"this_property": ["The learned potential PET-OMat, first guess at the structure, which DFT may not use (28 atoms): 12 s on 4 vCPUs (AMD EPYC).", "The learned potential PET-OMat, screening and relaxations of candidate slabs, 4 runs: from 2.5 min (at most 128 atoms, 1 face) to 6.0 min (at most 128 atoms, 10 faces) on 16 vCPUs (AMD EPYC), summing to 15 min.", "r²SCAN relaxation in a fixed cell, 7 runs (cell with vacuum): from 12 s (56 atoms, 12 k-points, 7 steps) to 57 s (140 atoms, 40 k-points, 3 steps) on 16 vCPUs (AMD EPYC), summing to 3.0 min.", "r²SCAN single point, 9 runs: from 5 s (28 atoms, 210 k-points) to 94 s (140 atoms, 77 k-points, cell with vacuum) on 16 vCPUs, summing to 4.1 min.", "r²SCAN single point, 3 runs: from 10 s (28 atoms, 180 k-points) to 33 s (56 atoms, 12 k-points, cell with vacuum) on 4 vCPUs, summing to 54 s.", "HSE06 single point with band energies (28 atoms, 54 k-points, bands at 7 k-points): 18 s on 16 vCPUs (AMD EPYC).", "r²SCAN single point with band energies, 2 runs (28 atoms, bands at 1 k-point): 5 s (54 k-points) and 5 s (32 k-points) on 4 vCPUs (AMD EPYC).", "r²SCAN single point with band energies, 2 runs (84 atoms, cell with vacuum): 35 s (36 k-points, bands at 28 k-points) and 54 s (30 k-points, bands at 22 k-points) on 16 vCPUs.", "HSE06 single point, 3 runs (12 k-points, cell with vacuum): from 2.5 min (56 atoms) to 29 min (84 atoms) on 16 vCPUs, summing to 34 min.", "Together these used 16 vCPU-hours.", "These runs were for 3 cuts of its faces together."]}}